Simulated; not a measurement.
{"formula": "C15H10BF2N3O2", "space_group": "P-1", "property": "relaxed structure and formation energy", "method": {"name": "r²SCAN+rVV10", "program": "dft", "known_error": "On molecular and organic crystals with hydrogen in our tests, none with a Hubbard U, it put 14 formation energies 0.1 eV per atom below their measured enthalpies, and made volumes 5% too small, on average. Its competing phases and elements may have used any of our builds. Put on one zero, their energies agreed within 0.13 meV per atom in nine of ten, but about one magnetic run in fifty ended in another state."}, "notes": ["The hull is built from a list of measured and predicted phases of these elements, in the same method. Most of those were relaxed by a learned potential and then loosely by DFT, which in a few left the potential's cell as it was.", "The formation energy leaves out zero-point energy, which matters with so much hydrogen.", "The cohesive energy is relative to free atoms, and not to free molecules.", "An organic compound can lie far above the hull and still keep, since its bonds change only over high barriers.", "The groups are judged by their atoms' distances, and leave out bonds to metals.", "A label such as C1 counts that element's sites, in the structure's order.", "The formation energy is relative to graphite, H₂ molecules, α-rhombohedral B, O₂ molecules, N₂ molecules and F₂ molecules.", "Our list of phases has no other structure of this formula, so none was compared."], "caution": "Some of these results are doubtful; see the notes after them.", "values": {"formation_energy_eV_per_atom": -0.278, "energy_above_hull_meV_per_atom": 343, "cohesive_energy_eV_per_atom": 5.34, "band_gap_eV": 1.62, "gap_is_direct": true, "least_direct_gap_eV": 1.62, "density_g_per_cm3": 1.64, "volume_Å3_per_atom": 9.6, "magnetic_order": "none", "covalent_groups_of_non_metals_per_formula_unit": {"C15H10BF2N3O2": 1}, "dimensions_of_bonding": 0, "is_polar": false, "nearest_neighbours_Å": {"C–H": 1.08, "O–N": 1.23, "C–N": 1.34, "C–C": 1.38, "B–F": 1.39}, "neighbours": {"C1 and C5": "3 C at 1.40 to 1.47 Å", "C2, C6, C8, C9, C10, C11, C13 and C15": "1 H at 1.08 Å and 2 C at 1.38 to 1.42 Å (C–C–C 107 to 121°)", "C3 and C14": "1 H at 1.08 Å, 1 N at 1.34 to 1.35 Å and 1 C at 1.40 Å (N–C–C 110°)", "C4, C7 and C12": "1 N at 1.39 to 1.46 Å and 2 C at 1.39 to 1.42 Å", "H1, H2, H3, H4, H5, H6, H7, H8, H9 and H10": "1 C at 1.08 Å", "B": "2 F at 1.39 and 1.40 Å (108° apart) and 2 N at 1.54 and 1.55 Å", "O1 and O2": "1 N at 1.23 Å", "N1 and N2": "2 C at 1.34 to 1.39 Å (108° apart) and 1 B at 1.54 to 1.55 Å", "N3": "2 O at 1.23 Å (124° apart) and 1 C at 1.46 Å", "F1 and F2": "1 B at 1.39 to 1.40 Å"}, "lowest_mixture_of_other_formulas": [{"formula": "C", "share_of_atoms": 0.451}, {"formula": "NH4F", "space_group": "P-43m", "share_of_atoms": 0.364, "formation_energy_eV_per_atom": -0.962, "structure_is_from": "our own calculations"}, {"formula": "NH4B3O5", "space_group": "C2/c", "share_of_atoms": 0.131, "formation_energy_eV_per_atom": -1.793, "structure_is_from": "the Materials Project"}, {"formula": "NH4HCO3", "space_group": "Pccn", "share_of_atoms": 0.025, "formation_energy_eV_per_atom": -0.965, "structure_is_from": "the Materials Project"}, {"formula": "N2", "space_group": "P4_2/mnm", "share_of_atoms": 0.015, "formation_energy_eV_per_atom": -0.047, "structure_is_from": "the Materials Project"}, {"formula": "NH4CH2O2N", "space_group": "Ibam", "share_of_atoms": 0.014, "formation_energy_eV_per_atom": -0.731, "structure_is_from": "the Materials Project"}], "energy_above_that_mixture_meV_per_atom": 343}, "structure": {"cell": {"a": 7.862, "b": 7.844, "c": 10.808, "alpha": 87.73, "beta": 83.81, "gamma": 73.02}, "sites": [["C", "2i", 0.0088, 0.0076, 0.2473], ["C", "2i", 0.044, 0.1942, 0.4216], ["C", "2i", 0.0438, 0.5764, 0.1429], ["C", "2i", 0.0634, 0.825, 0.2208], ["C", "2i", 0.1185, 0.0809, 0.3203], ["C", "2i", 0.1522, 0.2621, 0.4867], ["C", "2i", 0.1427, 0.8804, 0.8017], ["C", "2i", 0.1928, 0.5284, 0.2107], ["C", "2i", 0.2058, 0.6838, 0.2606], ["C", "2i", 0.217, 0.6936, 0.7961], ["C", "2i", 0.3029, 0.0362, 0.2857], ["C", "2i", 0.3343, 0.2154, 0.4495], ["C", "2i", 0.3537, 0.6476, 0.8731], ["C", "2i", 0.3619, 0.8066, 0.9239], ["C", "2i", 0.4117, 0.1026, 0.3502], ["H", "2i", 0.0108, 0.5087, 0.9065], ["H", "2i", 0.098, 0.7727, 0.5496], ["H", "2i", 0.0968, 0.3493, 0.5654], ["H", "2i", 0.1749, 0.6046, 0.7413], ["H", "2i", 0.2795, 0.3949, 0.2199], ["H", "2i", 0.3035, 0.6957, 0.3199], ["H", "2i", 0.361, 0.9517, 0.2065], ["H", "2i", 0.4381, 0.5153, 0.8905], ["H", "2i", 0.4523, 0.8258, 0.9873], ["H", "2i", 0.4459, 0.9307, 0.676], ["B", "2i", 0.208, 0.1451, 0.9073], ["O", "2i", 0.3814, 0.4015, 0.5943], ["O", "2i", 0.3879, 0.7696, 0.513], ["N", "2i", 0.0336, 0.247, 0.8516], ["N", "2i", 0.2367, 0.9459, 0.881], ["N", "2i", 0.4502, 0.288, 0.5149], ["F", "2i", 0.1954, 0.1752, 0.0343], ["F", "2i", 0.3505, 0.2013, 0.8489]], "relaxed_in": "r²SCAN+rVV10", "before_relaxation": {"source": "a measured one from the Crystallography Open Database", "space_group": "P-1", "cell": {"a": 7.861, "b": 8.01, "c": 11.427, "alpha": 89.09, "beta": 85.42, "gamma": 72.55}, "sites": [["C", "2i", 0.0049, 0.0109, 0.2453], ["C", "2i", 0.0371, 0.1848, 0.4181], ["C", "2i", 0.0375, 0.5889, 0.1438], ["C", "2i", 0.0582, 0.8312, 0.2205], ["C", "2i", 0.1138, 0.0825, 0.3196], ["C", "2i", 0.1393, 0.2523, 0.4858], ["C", "2i", 0.1439, 0.877, 0.8027], ["C", "2i", 0.1827, 0.5411, 0.2107], ["C", "2i", 0.1967, 0.6914, 0.2595], ["C", "2i", 0.2161, 0.6931, 0.7982], ["C", "2i", 0.2966, 0.0481, 0.2888], ["C", "2i", 0.3193, 0.2169, 0.4523], ["C", "2i", 0.3508, 0.6477, 0.8711], ["C", "2i", 0.3615, 0.8019, 0.9205], ["C", "2i", 0.4001, 0.1157, 0.3553], ["H", "2i", 0.0017, 0.4887, 0.8986], ["H", "2i", 0.0847, 0.7917, 0.5613], ["H", "2i", 0.0882, 0.3198, 0.5522], ["H", "2i", 0.1783, 0.6168, 0.7535], ["H", "2i", 0.2572, 0.4282, 0.2209], ["H", "2i", 0.2822, 0.6991, 0.3091], ["H", "2i", 0.349, 0.9794, 0.2231], ["H", "2i", 0.4223, 0.5349, 0.8854], ["H", "2i", 0.4423, 0.8077, 0.9744], ["H", "2i", 0.4781, 0.9067, 0.665], ["B", "2i", 0.21, 0.1348, 0.9089], ["O", "2i", 0.359, 0.3768, 0.6079], ["O", "2i", 0.4117, 0.745, 0.5069], ["N", "2i", 0.0393, 0.2376, 0.8517], ["N", "2i", 0.2395, 0.9404, 0.8796], ["N", "2i", 0.4301, 0.289, 0.5226], ["F", "2i", 0.1903, 0.1616, 0.0288], ["F", "2i", 0.3544, 0.1865, 0.8635]]}}, "measured": ["Measured at an unlisted temperature: a = 7.861 Å, b = 8.010 Å, c = 11.427 Å, α = 89.09°, β = 85.42° and γ = 72.55° (Acta Crystallographica E, 2006; COD 2210836). The relaxed volume is 7.4% smaller. In the measured cell, the relaxed fractional coordinates put the farthest atom 0.33 Å from its measured place."], "notes_on_the_results": {"notes": ["DFT reaches this structure both by itself and after a learned potential has taken the relaxation's first steps. No distortion of lower symmetry was looked for, except any that an order of spins or orbitals brings, so the crystal may be unstable against one.", "Its volume ends 7% smaller than in the measured structure from which it began. The calculation leaves out thermal and zero-point expansion.", "The strongest bonds, judged by their lengths, form separate C₁₅H₁₀BO₂N₃F₂ groups, and the shortest contact between those is H–H at 2.01 Å. Between atoms other than H it is O–O at 3.00 Å.", "The NH₄F in the mixture lies 11 meV per atom below a measured form, which is in space group P6_3mc (COD 2107259).", "No moments survive from a start with parallel spins.", "The band gap is direct, at the zone-boundary point k = (0.5, 0, 0). The valence bands are as high at the zone-boundary point k = (0.5, 0, 0.5), to within 0.01 eV. Here k is in the reciprocal axes of the conventional cell.", "In our tests on crystals of molecules, so narrow a gap in r²SCAN+rVV10 was typically 25 to 40% narrower than HSE06's, which may itself be too narrow."]}, "run_times": {"relaxation_and_ground_state": ["The learned potential PET-MAD, first guess at the structure, which DFT may not use (66 atoms): 34 s on 4 vCPUs (AMD EPYC).", "r²SCAN+rVV10 single point, 2 runs (66 atoms, 18 k-points, spin-polarised): 24 to 34 s each on 16 vCPUs (Intel Xeon).", "r²SCAN+rVV10 relaxation, 5 runs (66 atoms): from 16 s (18 k-points, 2 steps) to 1.7 min (18 k-points, 21 steps) on 16 vCPUs (Intel Xeon), summing to 3.7 min.", "r²SCAN+rVV10 single point with band energies, 3 runs (66 atoms, 18 k-points): from 28 s (bands at 30 k-points) to 39 s (bands at 87 k-points) on 16 vCPUs (Intel Xeon), summing to 96 s.", "Together these used 1.7 vCPU-hours."]}}